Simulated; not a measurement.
{"formula": "TbNiGa4", "space_group": "Cmcm", "property": "Bader charges", "method": {"name": "r²SCAN, with Bader's analysis of the density", "program": "our DFT code", "known_error": "In our tests on ten compounds of lanthanides with 4f in the core, our DFT code's charge on the lanthanide was 0.03 to 0.08 e higher than VASP's, and no other element's differed by more."}, "notes": ["Sites are numbered by element in the order of the structure's list, and are given only where an element's atoms differ by 0.05 e or more.", "A Bader charge is not an oxidation state: in a salt it's usually smaller, and in an alloy it also counts how the atoms share the space.", "Our own script averages the atoms' charges, and gives any maximum of the density on a bond between two like atoms of a non-metal or metalloid to those atoms.", "Electrons between the atoms, as in an electride, count as an atom's unless the density has a maximum there.", "The remaining notes are on the crystal's structure and ground state.", "Tb is calculated as trivalent, with its 4f electrons held in the core, so their moment and levels are left out. Its PAW file is pslibrary's, regenerated with an added f projector that was set by agreement with VASP."], "values": {"mean_charges_e": {"Tb": 1.49, "Ni": -0.74, "Ga": -0.19}, "charges_of_unlike_sites_e": {"Ga1": -0.38, "Ga2": -0.19, "Ga3": -0.08}, "mean_basin_volumes_Å3": {"Tb": 17.0, "Ni": 14.5, "Ga": 17.3}}, "structure": {"cell": {"a": 4.066, "b": 15.205, "c": 6.522}, "sites": [["Tb", "4c", 0, 0.3819, 0.25], ["Ni", "4c", 0, 0.7241, 0.25], ["Ga", "4a", 0, 0, 0], ["Ga", "4c", 0, 0.572, 0.25], ["Ga", "8f", 0, 0.1866, 0.0522]], "relaxed_in": "r²SCAN", "starting_structure": "a calculated one from the Materials Project"}, "ground_state": {"method": "r²SCAN", "program": "our DFT code", "energy_above_hull_meV_per_atom": 4, "magnetic_order_without_4f_moments": "none"}, "run_times": {"this_property": ["Our DFT code, r²SCAN single point with Bader charges (12 atoms, 480 k-points): 21 s on 16 vCPUs (AMD EPYC)."]}}